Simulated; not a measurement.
{"material": "amorphous SiO₂/largely crystalline HfO₂ with an oxide layer of 50% Ca and 50% Y", "family": "dipole layers between amorphous silica and largely crystalline hafnia", "design": {"dopant": "Ca", "codopant": "Y", "share": 50}, "added_cations_1e14_per_cm2": {"Ca": 3.63, "Y": 3.63}, "method": "Learned potentials made this structure. NEP89 quenched the two films, and PET-MAD relaxed them, and then, with every mass set to 25 u, melted the middle of the stack at 5000 K, held it at 3200 K for 4.5 ps, cooled it to 1400 K in 9 ps and then to 100 K, and relaxed it. r²SCAN at 500 eV (PAW, Γ point, dipole correction) then relaxed it for up to 12 steps, towards 0.12 eV/Å. Atoms tagged 0 stayed where the potentials put them, and those tagged 2 moved as one body. The undoped stacks' and crystalline oxides' values were calculated beforehand in the DFT code, with the same PAW files. A threshold shift is the vacuum step of a blank, which is the same stack with a layer of HfO₂, less this stack's.", "check_against_measurements": "This method missed its check: for six elements, differences between mean shifts were 0.32 V off, where 0.25 was allowed and predicting no change gives 0.44. That supports a large change's direction, and not its size. The other quantities are unchecked. No measured shift was compared for Ca. Measured with Y alone, in other stacks: −0.14 V for 0.1 nm of its oxide, and −0.22 V for 0.7 nm (Zheng et al., IEEE Transactions on Electron Devices, 2022).", "limits": "There is no silicon channel, gate metal or fixed charge, and the layer was put at the interface by hand. The potentials have no explicit long-range electrostatics. PET-MAD's energies favour large dipoles more than r²SCAN's do, so it probably exaggerates differences between layers. The slab's free faces can set its gap. The melt's height is fixed by an assumed volume for each oxide, which the added thickness mostly repeats.", "note": "This is one small glass. Its step scatters from glass to glass by 0.6 to 1.2 V, depending on the layer, so only the mean of many is a prediction. A state's shares are as the DFT code divides it among the atoms, and another division would give other shares.", "zero_of_the_shifts": "The blank only adds HfO₂ to HfO₂, which should shift nothing, yet its vacuum step lies 0.26 ± 0.05 V from that of the stack with no layer, for an unknown cause. So the zero of these shifts is unsure by about that much, and those from the blank were mostly more negative than the measured ones.", "threshold_shift_of_all_cells_V": {"mean": -0.735, "standard_error": 0.08, "cells": 128, "mean_from_the_stack_with_no_layer": -0.47}, "r2SCAN": {"vacuum_step_hafnia_less_silica_eV": -0.455, "slab_gap_eV": 4.137, "highest_filled_state_shares": {"O": 0.94, "Si": 0.0, "Hf": 0.05, "Y": 0.0, "Ca": 0.01}, "lowest_empty_state_shares": {"O": 0.39, "Si": 0.0, "Hf": 0.6, "Y": 0.0, "Ca": 0.0}, "threshold_shift_V": -0.927, "largest_force_left_eV_per_angstrom": 0.066, "dopants": {"Ca": {"effective_coordination_number": 4.79, "oxygen_bond_angstrom": 2.327, "share_of_its_oxygens_on_Si": 0.25, "share_of_its_oxygens_on_Hf": 0.75}, "Y": {"effective_coordination_number": 5.06, "oxygen_bond_angstrom": 2.242, "share_of_its_oxygens_on_Si": 0.41, "share_of_its_oxygens_on_Hf": 0.59}}, "Si_O_Si_bridges": 45, "oxygens_on_one_Si": 6, "O_O_bonds": 0}, "structure_from_the_learned_potentials": {"cell_angstrom": [10.5, 10.5, 29.0], "elements": "O O O O O O O O Si O Si O O O Si O Si O O Si O Si O O Si Si Si O O O Si O O O Si O Si O O O Si O O O O O O O O Si Si Si Si O Si O O O O Si O O Si O Si O Si O O O Si Si Hf O O Hf Hf O O O O Hf O O O O O Hf O Hf O O O O Hf O O Hf O Hf O Hf O O O O O O Hf O O O O Hf Hf Hf O Hf O O Hf O O O Hf O Hf O O O Hf Hf O O Hf O Hf O O O Hf O Hf O O Y O Ca Y O Ca O Ca O O O O Y O O Ca Y", "tags": "001010101101101100101000000111100101010101101000101000101111001110101011212122221212212111121121211212122211222212112122112122122122112111121211111111111111111111", "positions_angstrom": [[5.346, 7.885, 5.525], [6.791, 5.822, 5.926], [8.619, 10.468, 10.216], [0.037, 2.566, 6.741], [6.292, 6.336, 12.021], [3.437, 4.273, 8.16], [8.662, 5.199, 12.194], [1.665, 0.792, 5.773], [3.67, 8.874, 11.255], [5.862, 0.041, 10.038], [1.586, 2.216, 6.535], [7.288, 4.905, 10.019], [0.18, 9.014, 10.87], [2.336, 8.826, 7.272], [7.341, 0.638, 9.538], [1.91, 3.19, 10.203], [7.77, 0.373, 6.374], [4.191, 5.452, 5.902], [7.162, 1.847, 14.17], [1.474, 7.513, 7.748], [5.292, 1.573, 12.151], [8.383, 5.905, 6.195], [7.542, 0.557, 7.969], [5.347, 9.317, 7.722], [9.937, 8.491, 5.985], [5.214, 8.133, 8.836], [2.143, 9.734, 5.91], [0.258, 3.717, 12.054], [5.072, 8.469, 12.091], [3.916, 8.337, 9.749], [9.889, 10.416, 11.202], [5.153, 6.782, 7.921], [8.458, 3.424, 8.061], [1.957, 1.967, 12.768], [2.932, 2.97, 8.975], [3.303, 10.374, 11.469], [5.375, 6.476, 6.324], [7.423, 9.332, 14.529], [8.534, 5.994, 7.82], [2.398, 7.916, 11.757], [9.028, 3.075, 6.563], [4.642, 2.616, 14.273], [9.87, 4.899, 9.834], [8.937, 9.77, 6.075], [0.42, 6.432, 11.686], [9.098, 7.178, 5.449], [3.725, 9.862, 5.469], [1.899, 6.135, 6.968], [6.913, 2.124, 10.099], [8.52, 4.809, 8.931], [6.485, 7.858, 11.452], [2.922, 4.879, 6.729], [5.168, 9.394, 6.093], [10.449, 7.977, 7.44], [8.567, 9.104, 13.422], [0.84, 8.941, 5.206], [6.483, 7.936, 9.845], [0.265, 1.239, 10.915], [9.399, 10.386, 12.756], [1.173, 2.476, 11.476], [6.382, 10.398, 5.66], [2.355, 1.893, 7.922], [1.066, 7.669, 10.819], [4.251, 2.303, 9.701], [6.004, 2.53, 13.375], [8.192, 1.866, 5.866], [5.403, 1.565, 10.534], [2.261, 3.598, 5.937], [1.482, 7.223, 9.34], [8.988, 4.465, 5.711], [10.073, 5.039, 11.441], [7.153, 4.981, 11.656], [3.941, 2.438, 23.369], [9.613, 8.318, 19.264], [2.652, 4.191, 23.739], [0.709, 7.734, 18.009], [1.276, 4.19, 22.269], [0.153, 9.44, 21.972], [7.933, 5.933, 21.778], [7.928, 9.435, 21.778], [9.541, 2.79, 16.065], [3.938, 9.438, 23.369], [4.755, 0.301, 16.006], [5.406, 5.939, 21.971], [5.092, 7.688, 23.79], [6.351, 4.042, 20.013], [2.68, 9.438, 21.786], [2.231, 2.464, 19.666], [9.112, 4.268, 18.218], [9.724, 2.414, 17.973], [5.813, 2.649, 17.723], [7.898, 7.686, 23.73], [6.598, 0.612, 20.146], [1.744, 5.884, 17.951], [1.275, 7.691, 22.27], [1.178, 2.331, 18.043], [2.647, 0.688, 23.74], [2.664, 9.72, 19.635], [4.094, 9.181, 18.37], [3.943, 5.938, 23.367], [4.944, 7.9, 16.266], [6.527, 4.189, 22.264], [2.136, 3.467, 15.723], [10.338, 7.69, 23.794], [5.094, 4.188, 23.791], [2.65, 7.691, 23.742], [1.376, 4.242, 20.209], [3.784, 3.809, 19.26], [9.186, 9.438, 23.361], [2.683, 5.942, 21.785], [0.156, 2.44, 21.973], [5.402, 9.44, 21.974], [4.303, 4.704, 16.624], [9.188, 2.439, 23.362], [3.226, 9.474, 16.308], [8.108, 9.614, 19.485], [5.089, 0.689, 23.793], [5.541, 2.174, 19.626], [7.896, 0.691, 23.726], [10.336, 0.689, 23.79], [9.407, 4.96, 16.173], [6.758, 7.964, 20.036], [7.899, 4.191, 23.739], [6.808, 6.242, 17.81], [6.519, 0.69, 22.261], [7.93, 2.447, 21.778], [2.439, 5.335, 16.007], [0.159, 5.941, 21.978], [10.341, 4.187, 23.792], [3.795, 1.122, 19.418], [1.273, 0.69, 22.268], [9.188, 5.937, 23.364], [1.611, 9.596, 17.943], [7.184, 9.182, 17.709], [6.522, 7.69, 22.26], [4.503, 6.346, 19.039], [2.73, 5.706, 19.678], [0.532, 5.531, 15.087], [1.365, 0.676, 20.217], [2.681, 2.436, 21.787], [5.55, 4.764, 18.175], [5.404, 2.44, 21.973], [5.662, 7.932, 18.261], [1.777, 7.802, 16.173], [6.373, 3.847, 12.46], [3.559, 0.651, 13.516], [2.312, 0.649, 15.45], [0.734, 2.13, 14.728], [1.258, 7.446, 14.078], [8.799, 0.756, 18.485], [6.967, 0.56, 15.995], [7.809, 8.465, 12.088], [8.466, 6.138, 19.451], [9.669, 6.758, 17.178], [9.687, 8.156, 14.078], [3.12, 6.138, 14.294], [7.89, 5.598, 15.282], [3.914, 2.374, 16.303], [1.836, 7.684, 19.922], [3.318, 8.941, 14.247], [7.971, 7.675, 16.032], [4.822, 7.347, 14.238]]}, "structure_after_r2SCAN": {"cell_angstrom": [10.5, 10.5, 29.0], "elements": "O O O O O O O O Si O Si O O O Si O Si O O Si O Si O O Si Si Si O O O Si O O O Si O Si O O O Si O O O O O O O O Si Si Si Si O Si O O O O Si O O Si O Si O Si O O O Si Si Hf O O Hf Hf O O O O Hf O O O O O Hf O Hf O O O O Hf O O Hf O Hf O Hf O O O O O O Hf O O O O Hf Hf Hf O Hf O O Hf O O O Hf O Hf O O O Hf Hf O O Hf O Hf O O O Hf O Hf O O Y O Ca Y O Ca O Ca O O O O Y O O Ca Y", "tags": "001010101101101100101000000111100101010101101000101000101111001110101011212122221212212111121121211212122211222212112122112122122122112111121211111111111111111111", "positions_angstrom": [[5.346, 7.885, 5.525], [6.791, 5.822, 5.926], [8.645, 10.526, 10.151], [0.037, 2.566, 6.741], [6.328, 6.488, 11.983], [3.437, 4.273, 8.16], [8.657, 5.306, 12.16], [1.665, 0.792, 5.773], [3.684, 9.005, 11.226], [5.882, 0.09, 10.055], [1.586, 2.216, 6.535], [7.286, 4.974, 9.986], [0.218, 9.147, 10.834], [2.336, 8.826, 7.272], [7.344, 0.693, 9.529], [1.908, 3.286, 10.168], [7.77, 0.373, 6.374], [4.191, 5.452, 5.902], [7.175, 2.184, 14.184], [1.474, 7.513, 7.748], [5.37, 1.659, 12.159], [8.383, 5.905, 6.195], [7.542, 0.557, 7.969], [5.347, 9.317, 7.722], [9.937, 8.491, 5.985], [5.214, 8.133, 8.836], [2.143, 9.734, 5.91], [0.262, 3.842, 12.036], [5.076, 8.598, 12.064], [3.924, 8.378, 9.747], [9.909, 10.546, 11.133], [5.153, 6.782, 7.921], [8.458, 3.424, 8.061], [1.92, 2.074, 12.708], [2.932, 2.97, 8.975], [3.364, 10.522, 11.394], [5.375, 6.476, 6.324], [7.432, 9.693, 14.481], [8.534, 5.994, 7.82], [2.397, 8.072, 11.739], [9.028, 3.075, 6.563], [4.6, 2.887, 14.15], [9.876, 4.939, 9.818], [8.937, 9.77, 6.075], [0.394, 6.563, 11.645], [9.098, 7.178, 5.449], [3.725, 9.862, 5.469], [1.899, 6.135, 6.968], [6.918, 2.184, 10.066], [8.52, 4.809, 8.931], [6.497, 8.009, 11.436], [2.922, 4.879, 6.729], [5.168, 9.394, 6.093], [10.449, 7.977, 7.44], [8.555, 9.364, 13.389], [0.84, 8.941, 5.206], [6.504, 8.009, 9.823], [0.251, 1.38, 10.805], [9.398, 10.601, 12.669], [1.146, 2.593, 11.427], [6.382, 10.398, 5.66], [2.355, 1.893, 7.922], [1.079, 7.784, 10.801], [4.248, 2.327, 9.71], [5.993, 2.74, 13.332], [8.192, 1.866, 5.866], [5.417, 1.612, 10.541], [2.261, 3.598, 5.937], [1.495, 7.276, 9.342], [8.988, 4.465, 5.711], [10.07, 5.158, 11.418], [7.148, 5.125, 11.613], [3.961, 2.912, 23.258], [9.614, 8.791, 19.138], [2.672, 4.665, 23.628], [0.713, 8.14, 17.921], [1.295, 4.664, 22.158], [0.173, 9.914, 21.862], [7.953, 6.407, 21.668], [7.947, 9.909, 21.667], [9.549, 3.214, 15.952], [3.958, 9.912, 23.259], [4.772, 0.651, 15.932], [5.426, 6.413, 21.86], [5.112, 8.162, 23.679], [6.341, 4.5, 19.898], [2.699, 9.912, 21.676], [2.212, 2.929, 19.55], [9.027, 4.678, 18.1], [9.682, 2.853, 17.857], [5.822, 3.059, 17.626], [7.917, 8.161, 23.62], [6.597, 1.084, 20.029], [1.759, 6.298, 17.872], [1.294, 8.165, 22.16], [1.132, 2.818, 17.945], [2.666, 1.162, 23.63], [2.64, 10.186, 19.53], [4.102, 9.608, 18.318], [3.963, 6.412, 23.256], [4.928, 8.274, 16.23], [6.546, 4.664, 22.153], [2.176, 3.797, 15.63], [10.358, 8.165, 23.683], [5.114, 4.663, 23.681], [2.669, 8.165, 23.632], [1.384, 4.708, 20.106], [3.78, 4.249, 19.134], [9.206, 9.912, 23.251], [2.703, 6.416, 21.675], [0.176, 2.915, 21.862], [5.422, 9.914, 21.863], [4.328, 5.112, 16.497], [9.208, 2.913, 23.252], [3.246, 9.819, 16.257], [8.102, 10.068, 19.388], [5.109, 1.164, 23.683], [5.508, 2.629, 19.532], [7.916, 1.165, 23.616], [10.356, 1.163, 23.68], [9.359, 5.361, 16.059], [6.768, 8.416, 19.95], [7.919, 4.666, 23.629], [6.82, 6.684, 17.714], [6.539, 1.164, 22.151], [7.95, 2.921, 21.668], [2.42, 5.66, 15.956], [0.178, 6.415, 21.867], [10.36, 4.662, 23.682], [3.765, 1.568, 19.274], [1.293, 1.164, 22.158], [9.208, 6.411, 23.254], [1.621, 10.003, 17.829], [7.172, 9.604, 17.63], [6.542, 8.164, 22.15], [4.522, 6.762, 18.933], [2.75, 6.154, 19.588], [0.528, 5.881, 15.018], [1.348, 1.144, 20.102], [2.701, 2.91, 21.676], [5.569, 5.191, 18.058], [5.423, 2.914, 21.863], [5.657, 8.356, 18.204], [1.774, 8.176, 16.098], [6.306, 4.006, 12.351], [3.57, 0.86, 13.471], [2.329, 0.968, 15.385], [0.769, 2.467, 14.683], [1.269, 7.777, 14.032], [8.754, 1.178, 18.304], [6.994, 0.923, 16.019], [7.791, 8.654, 12.089], [8.465, 6.567, 19.35], [9.676, 7.128, 17.107], [9.683, 8.446, 14.065], [3.103, 6.455, 14.25], [7.849, 6.021, 15.175], [3.959, 2.723, 16.21], [1.835, 8.129, 19.819], [3.349, 9.228, 14.191], [7.966, 8.077, 16.014], [4.84, 7.587, 14.256]]}, "run_times": ["melt and quench of 2 cells with the learned potential PET-MAD, 64 runs (162 atoms): 2,284 to 5,014 s each on 4 vCPUs (AMD EPYC, Intel Xeon).", "r²SCAN relaxation, 128 runs (162 atoms): 101 to 951 s each on 16 vCPUs (AMD EPYC, Intel Xeon).", "HSE06 single point, 4 runs (162 atoms): 421 to 576 s each on 16 vCPUs (AMD EPYC)."]}